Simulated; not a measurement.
{"formula": "Nb5B6", "space_group": "Cmmm", "property": "vacancy", "of": {"defect": "Nb vacancy", "site": ["Nb", "2a", 0, 0, 0], "charge": 0}, "method": {"name": "r²SCAN supercell, relaxed in a fixed cell", "program": "dft", "known_error": "In 25 pure metals the vacancy's energy was 0.3 eV from the measured one on average and up to 1.1 eV off; no alloy or metallic compound was checked, and of magnetic compounds only two oxides, whose O vacancies were 0.3 and 0.9 eV too high."}, "notes": ["It is in a supercell of 99 atoms that repeats every 9.5 Å.", "In the compound the chemical potential of Nb is at most its element's, and wherever it is lower, the vacancy costs less by as much.", "An element's sites are numbered in the order in which the structure lists them."], "structure": {"cell": {"a": 3.155, "b": 22.804, "c": 3.304}, "sites": [["Nb", "2a", 0, 0, 0], ["Nb", "4i", 0, 0.3858, 0], ["Nb", "4j", 0, 0.1943, 0.5], ["B", "4i", 0, 0.2726, 0], ["B", "4j", 0, 0.0818, 0.5], ["B", "4j", 0, 0.4604, 0.5]], "relaxed_in": "r²SCAN", "starting_structure": "a calculated one from the Materials Project"}, "values": {"formation_energy_with_its_atom_put_in_its_element_eV": 3.42, "the_same_with_no_atom_moved_eV": 3.61, "element_as": "bcc Nb (space group Im-3m)", "change_of_net_moment_muB": 0.0}, "ground_state": {"method": "r²SCAN", "program": "dft", "energy_above_hull_meV_per_atom": 0, "magnetic_order": "none"}, "notes_on_the_results": {"notes": ["Of the sites that DFT relaxed, the cheapest is Nb1.", "Relaxing moves the nearest atoms: 12 B by 0.04 Å inwards on average.", "A learned potential (PET-OMat) gave DFT its first guesses, and found no other low minimum by pushing the atoms around this vacancy. Also relaxed: Nb2, 0.58 eV higher (its largest move is B's 0.09 Å); Nb3, 0.91 eV higher (its largest move is B's 0.08 Å)."]}, "run_times": {"this_property": ["The learned potential PET-OMat, relaxations of a supercell with a vacancy (98 atoms, 3 defect positions): 81 s on 16 vCPUs (AMD EPYC).", "r²SCAN relaxation in a fixed cell, 4 runs (3×3×3 k-mesh): from 87 s (99 atoms, 4 steps) to 5.2 min (98 atoms, 5 steps) on 16 vCPUs (AMD EPYC), summing to 14 min.", "r²SCAN single point, 11 runs: from 34 s (98 atoms, 3×3×3 k-mesh) to 5.1 min (98 atoms, 3×3×3 k-mesh, spin-polarised) on 16 vCPUs, summing to 28 min.", "r²SCAN single point (11 atoms, 243 k-points): 14 s on 4 vCPUs (Intel Xeon).", "Together these used 11 vCPU-hours.", "Its runs, timed or not, include those on the perfect crystal, but not any shared ones behind its element's energy."]}}